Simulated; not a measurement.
{"formula": "Sr3Al2HfO9", "space_group": "P-3m1", "property": "orbital make-up of the electronic states", "method": {"name": "r²SCAN, with Löwdin's projections of the states", "program": "our DFT code", "known_error": "In our tests on 61 crystals, our DFT code and VASP agreed within 0.05 eV on a centre and 1 point on a share nine times in ten, but another choice of orbitals often changes a share by 10 to 60% of itself, and typically moves a centre by 0.1 eV, or by 0.3 for an early metal's d and 0.7 for a metal's p."}, "notes": ["Our DFT code projects the states on free atoms' orbitals, made orthogonal by Löwdin's method, and our own script averages over energy, so counts and shares are approximate.", "A shell's centre is the mean energy of the middle 80% of its filled states, over all its element's atoms, and its marks are the means around their 10% and 90% points. Its count includes its share of the bonds, so a formally empty shell has one too.", "What a shell has below the lowest energy that is counted, as in the 2s bands of N, O and F, is left out, so its count can be short.", "Energies are from the Fermi level, and states are counted down to −12 eV. A shell may have gaps between its marks, so its centre is a mean and needn't be a level. Weight in a distant band can pull a mark far out, and the centre too.", "Densities of states are of both spins, and are converged to about 5%, except beside narrow peaks and in dips. Those at the Fermi level are averaged over about 0.1 eV, so beside a steep edge they take in its tail.", "The rest of the states lies in shells that aren't named, such as most elements' outer s, or in no orbital, as between the atoms. Most metals' empty p shells aren't projected on, so their neighbours' counts and shares take in part of that weight.", "The empty d shell of Sr is projected on for the shares, and not for the counts.", "The d shell of Sr is wide enough to take in part of the neighbours' states, so its weight at the Fermi level can be too high.", "These states are calculated without spin–orbit coupling, which would split Hf 5d.", "The remaining notes are on the crystal's structure and ground state.", "r²SCAN can give a metal moments that are too large, or that the real one lacks, and can choose the wrong order."], "caution": "The crystal's structure or ground state is in some doubt; see the notes after the results.", "structure": {"cell": {"a": 5.522, "c": 6.77}, "sites": [["Sr", "1a", 0, 0, 0], ["Sr", "2d", "1/3", "2/3", 0.3246], ["Al", "2d", "1/3", "2/3", 0.8375], ["Hf", "1b", 0, 0, 0.5], ["O", "3e", 0.5, 0, 0], ["O", "6i", 0.1733, 0.8267, 0.6784]], "relaxed_in": "r²SCAN", "starting_structure": "a calculated one from the Alexandria database"}, "values": {"filled_shells": {"Al 3p": {"electrons_per_atom": 0.6, "centre_eV": -3.59, "lower_mark_eV": -4.7, "upper_mark_eV": -1.9}, "Hf 5d": {"electrons_per_atom": 1.9, "centre_eV": -2.99, "lower_mark_eV": -4.4, "upper_mark_eV": -1.5}, "O 2p": {"electrons_per_atom": 5.1, "centre_eV": -2.01, "lower_mark_eV": -4.2, "upper_mark_eV": -0.4}}, "states_at_the_fermi_level_per_eV_per_atom": 0.33, "mean_states_per_eV_per_atom_in_ranges_from_the_fermi_level": {"−1.5 to 0 eV": 0.84, "−0.3 to 0 eV": 0.69, "0 to 0.3 eV": 0.23, "0 to 1.5 eV": 0.089}, "shares_at_the_fermi_level_percent": {"O 2p": 95, "Sr 4d": 2, "the rest": 2}, "states_at_the_fermi_level_per_eV_per_atom_of_its_element": {"Sr 4d": 0.035, "Al 3p": 0.006, "Hf 5d": 0.017, "O 2p": 0.52}}, "ground_state": {"method": "r²SCAN", "program": "our DFT code", "energy_above_hull_meV_per_atom": 84, "magnetic_order": "ferromagnetic"}, "notes_on_the_results": {"notes": ["Within 1.5 eV of the Fermi level the density of states, per eV and atom and averaged over about 0.1 eV, is highest (1.10) at −0.60 eV. Within 1.5 eV of the Fermi level it is lowest (0.000) at the upper end of that range.", "The remaining notes are on the crystal's structure and ground state.", "The ground state's Fermi level lies about 0.6 eV below a gap of about 5.2 eV, with 2 holes between them for every 15 atoms. The crystal's carriers and moments are those of holes in its anions' p bands. A functional without exact exchange spreads such holes too far, and so can a hybrid on the same symmetric structure. A real crystal would probably trap them, on single anions or in bonds between two, and not be a magnetic metal."]}, "run_times": {"this_property": ["Our DFT code, r²SCAN single point with density of states, 2 runs (15 atoms, 384 k-points, 1,960-point k-mesh for the density of states, spin-polarised): 48 to 53 s each on 16 vCPUs (AMD EPYC).", "Of these, the runs added for the analysis of the shells (methods run: r²SCAN) used 13 vCPU-minutes.", "Of these, the runs added for the analysis of the Fermi level (methods run: r²SCAN) used 14 vCPU-minutes.", "A calculation may also rest on runs that weren't added for it."]}}